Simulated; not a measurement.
{"formula": "B2S2O9", "space_group": "C2", "property": "vacancy", "of": {"defect": "S vacancy", "charge": 0}, "method": {"name": "r²SCAN+rVV10 supercell, relaxed in a fixed cell", "program": "dft", "known_error": "In 25 pure metals the vacancy's energy was 0.3 eV from the measured one on average and up to 1.1 eV off, and five vacancies other than O's in compounds with a gap were 0.2 to 1.1 eV too low; no alloy or metallic compound was checked, and of magnetic compounds only two oxides, whose O vacancies were 0.3 and 0.9 eV too high."}, "notes": ["It is in a supercell of 104 atoms that repeats every 11.0 Å.", "In the compound the chemical potential of S is at most its element's, and wherever it is lower, the vacancy costs less by as much.", "Only the neutral defect was calculated, though in a crystal with a gap a charged one may cost less.", "The remaining notes are on the crystal's structure and ground state.", "The gap in r²SCAN+rVV10 is typically 20 to 30% too narrow, by our tests."], "caution": "Some of these results are doubtful; see the notes after them.", "structure": {"cell": {"a": 7.769, "b": 4.151, "c": 8.459, "beta": 95.16}, "sites": [["B", "4c", 0.0019, 0, 0.8536], ["S", "4c", 0.1679, 0.4986, 0.7291], ["O", "2a", 0, 0.8552, 0], ["O", "4c", 0.0361, 0.7659, 0.7253], ["O", "4c", 0.1321, 0.2671, 0.8615], ["O", "4c", 0.166, 0.1614, 0.208], ["O", "4c", 0.1685, 0.3501, 0.5798]], "relaxed_in": "r²SCAN+rVV10", "starting_structure": "a calculated one from the Materials Project"}, "values": {"formation_energy_with_its_atom_put_in_its_element_eV": 8.42, "element_as": "orthorhombic S₈ (space group Fddd)", "change_of_net_moment_muB": 0.0}, "ground_state": {"method": "r²SCAN+rVV10", "program": "dft", "energy_above_hull_meV_per_atom": 0, "magnetic_order": "none"}, "notes_on_the_results": {"notes": ["With no atom moved, it would take 17.71 eV in a run without spin, and perhaps far less with spin.", "Relaxing moves the nearest atoms: 4 O by between 0.80 Å inwards and 0.18 Å outwards. The distances that shorten by 0.4 Å or more, to under 3.6 Å, are 1 O–O from 2.48 to 1.33 Å, 2 O–O from 2.41 to 1.48 Å, 2 B–O from 3.07 to 2.35 Å, 2 O–O from 3.37 to 2.91 Å, 2 B–O from 3.84 to 3.31 Å, 1 O–O from 3.55 to 3.14 Å and 3 more, which may include new bonds.", "The crystal's gap in r²SCAN+rVV10 is 7.70 eV, and the vacancy leaves 2.0 electrons in it, about 0.4 eV above the valence band, and 2.0 electrons in it, about 1.0 eV above the valence band, and 2.0 electrons in it, about 1.7 eV above the valence band, and 4.0 empty states in it, about 6.8 eV above the valence band, and 2.0 empty states in it, about 7.4 eV above the valence band. Further filled levels lie up to about 0.2 eV above the valence band.", "A learned potential (PET-OMat) gave DFT its first guess. It also pushed the atoms around this vacancy to look for other minima, and the lowest that it reached in that way led DFT to the form that counts. Such a search can miss a still lower one. Ten further starting structures for DFT had a new bond or two between the vacancy's anions, or one anion moved into the empty site. Those gave no clearly lower form. Also relaxed: the same site from a starting structure with bonded anions, 0.08 eV higher (its largest move is O's 1.27 Å, its shortest new contact is O–O at 1.35 Å and its highest filled level lies about 1.3 eV above the valence band); the same site from a starting structure with bonded anions, 0.39 eV higher (its largest move is O's 1.35 Å, its shortest new contact is O–O at 1.31 Å and its highest filled level lies about 1.7 eV above the valence band); the same site from its first guess, 0.41 eV higher (its largest move is O's 1.59 Å and its shortest new contact is O–O at 1.40 Å); the same site from a starting structure with bonded anions, 0.68 eV higher; the same site from a starting structure with an anion in the empty site, 0.90 eV higher; the same site from a starting structure with an anion in the empty site, 0.93 eV higher; the same site from a starting structure with an anion in the empty site, 1.12 eV higher; the same site from the undistorted crystal, 1.31 eV higher."]}, "run_times": {"this_property": ["The learned potential PET-OMat, relaxations of a supercell with a vacancy (103 atoms, 1 defect position): 2.6 min on 16 vCPUs (AMD EPYC).", "r²SCAN+rVV10 relaxation in a fixed cell, 16 runs (8 k-points): from 35 s (104 atoms, 6 steps) to 3.3 min (103 atoms, spin-polarised, 19 steps) on 16 vCPUs (AMD EPYC), summing to 21 min.", "r²SCAN+rVV10 single point, 29 runs (103 atoms): from 23 s (8 k-points) to 80 s (8 k-points, spin-polarised) on 16 vCPUs (AMD EPYC), summing to 19 min.", "r²SCAN+rVV10 single point, 2 runs (13 atoms): 7 s (64 k-points) and 9 s (128 k-points) on 4 vCPUs (AMD EPYC).", "Together these used 11 vCPU-hours.", "Its runs, timed or not, include those on the perfect crystal, but not any shared ones behind its element's energy."]}}